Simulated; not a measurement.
{"formula": "La3Ga3Al2", "space_group": "Cmcm", "property": "electric field gradients and quadrupole couplings", "method": {"name": "r²SCAN", "program": "dft", "known_error": "In our tests on 74 crystals, none a known magnet or with a U, 83 quadrupole couplings lay typically 10% from the measured ones, but small ones can be far off, and in four salts with nearly degenerate d orbitals Fe's Mössbauer splittings were mostly 1.6 to 3 times too large."}, "notes": ["The gradients are for atoms at rest. Vzz is the tensor's principal value of largest size. A coupling is the size of eQVzz/h, for the isotope's tabulated quadrupole moment Q (Stone, IAEA, INDC(NDS)-0833, 2021). A site's number counts its element's sites in the structure's order.", "The gradients are those of the magnetic state, whose order, uneven filling of the orbitals or slight distortion can give a site a gradient or an asymmetry that the structure's symmetry forbids. Where it makes a site's atoms differ, the largest is given. An NQR line leaves out the hyperfine field of that order, which would split it."], "caution": "Some of these results are doubtful; see the notes after them.", "structure": {"cell": {"a": 4.442, "b": 11.781, "c": 15.04}, "sites": [["La", "4c", 0, 0.1399, 0.25], ["La", "8f", 0, 0.4297, 0.1078], ["Ga", "4c", 0, 0.8478, 0.25], ["Ga", "8f", 0, 0.1348, 0.0403], ["Al", "8f", 0, 0.2741, 0.6001]], "relaxed_in": "r²SCAN", "starting_structure": "a calculated one from the Alexandria database"}, "values": {"sites": {"La1": {"Vzz_1e21_V_per_m2": -2.68, "asymmetry": 0.92, "isotope": "139La", "quadrupole_coupling_size_MHz": 13.3, "highest_NQR_line_MHz": 2.6}, "La2": {"Vzz_1e21_V_per_m2": 7.4, "asymmetry": 0.78, "isotope": "139La", "quadrupole_coupling_size_MHz": 36.9, "highest_NQR_line_MHz": 7.39}, "Ga1": {"Vzz_1e21_V_per_m2": 2.98, "asymmetry": 0.93, "isotope": "69Ga", "quadrupole_coupling_size_MHz": 12.3, "highest_NQR_line_MHz": 6.99}, "Ga2": {"Vzz_1e21_V_per_m2": 5.08, "asymmetry": 0.7, "isotope": "69Ga", "quadrupole_coupling_size_MHz": 21.0, "highest_NQR_line_MHz": 11.3}, "Al": {"Vzz_1e21_V_per_m2": 0.62, "asymmetry": 0.2, "Vzz_axis": "along c", "isotope": "27Al", "quadrupole_coupling_size_MHz": 2.18, "highest_NQR_line_MHz": 0.65}}}, "ground_state": {"method": "r²SCAN", "program": "dft", "energy_above_hull_meV_per_atom": 41, "magnetic_order": "antiferromagnetic", "kind_of_order_is_decided_in_this_method": false}, "notes_on_the_results": {"notes": ["By Löwdin's projections, Al's p orbital along the axis of Vzz holds 0.68 electrons, and the two across it 0.73 each on average. These counts move charge from anions to cations, so they compare only between sites with like neighbours, and to about 0.03 electron. In our tests an imbalance of under 0.2 electron followed the gradient poorly.", "At La1, La2, Ga1 and Ga2, a coarser mesh of k-points may change the gradient by up to a quarter, or by 0.04 × 10²¹ V/m² where it is small.", "Where the asymmetry is near 1, Vzz's sign and axis say little.", "The remaining notes are on the crystal's structure and ground state.", "The magnetic order is undecided, since the lowest states are too close to rank with confidence. Only some starts reach its moments, and DFT often gives such a metal moments that the real one lacks, so this one's may not be real."]}, "run_times": {"this_property": ["r²SCAN single point with electric field gradients, 2 runs (16 atoms, spin-polarised): 2.2 min (288 k-points) and 3.2 min (480 k-points) on 16 vCPUs (AMD EPYC).", "r²SCAN single point (16 atoms, 288 k-points, spin-polarised): 2.7 min on 16 vCPUs (AMD EPYC).", "Together these used 2.2 vCPU-hours."]}}